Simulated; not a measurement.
{"formula": "CsCrP2O7", "space_group": "P2_1/c", "property": "refractive index and optical absorption", "method": {"name": "r²SCAN+U by independent particles, moved to HSE06's gap, without excitons, local fields, phonons or spin–orbit coupling", "program": "dft", "known_error": "We have no test on magnets, and in our tests on 54 other crystals with direct gaps over 1.2 eV, it missed the refractive index measured below the gap by 3% on average."}, "notes": ["In a magnet one shift for all transitions is crude, and those within an ion's own shell, which colour many such crystals, are missing.", "The onsets share the error of HSE06's gap. In our tests on 44 magnetic insulators of 3d metals, HSE06 missed the measured gap, mostly an edge of absorption, by 0.7 eV on average, and was usually too wide.", "Coordinates of k are in the reciprocal axes of the conventional cell.", "The remaining notes are on the crystal's structure and ground state.", "In our tests on oxides, the gap in r²SCAN with a U missed measured ones by 0.5 eV on average, and was about as often too wide as too narrow.", "r²SCAN+U can choose the wrong magnetic order, or give one to a crystal that really has none."], "values": {"refractive_index_at_long_wavelengths": 1.68, "electronic_permittivity": 2.82, "refractive_index_at_589_nm": 1.7, "refractive_index_at_589_nm_by_polarisation": {"at 34° from c": 1.68, "at 49° from a": 1.7, "along b": 1.71}, "birefringence_at_long_wavelengths": 0.024, "birefringence_at_589_nm": 0.027, "abbe_number": 54, "onset_of_direct_absorption_at_1_per_μm_eV": 4.94, "onset_above_band_gap_eV": 0.02, "onset_of_direct_absorption_at_10_per_μm_eV": 6.25, "direct_absorption_at_589_nm_per_μm": 0, "efficiency_of_an_ideal_solar_cell_0.5_μm_thick_by_direct_absorption_percent": 0.0}, "structure": {"cell": {"a": 7.689, "b": 9.898, "c": 8.348, "beta": 104.98}, "sites": [["Cs", "4e", 0.197, 0.2049, 0.04], ["Cr", "4e", 0.2407, 0.6016, 0.2592], ["P", "4e", 0.1292, 0.5947, 0.8335], ["P", "4e", 0.4232, 0.6264, 0.6827], ["O", "4e", 0.0173, 0.0031, 0.7673], ["O", "4e", 0.0935, 0.738, 0.7652], ["O", "4e", 0.1548, 0.5846, 0.0172], ["O", "4e", 0.3151, 0.5459, 0.7964], ["O", "4e", 0.318, 0.6022, 0.5059], ["O", "4e", 0.3889, 0.0668, 0.7698], ["O", "4e", 0.434, 0.7255, 0.2361]], "relaxed_in": "r²SCAN+U (U = 1 eV on Cr)", "starting_structure": "a calculated one from the Materials Project"}, "ground_state": {"method": "r²SCAN+U", "program": "dft", "energy_above_hull_meV_per_atom": 0, "magnetic_order": "antiferromagnetic"}, "notes_on_the_results": {"notes": ["Every transition is moved up by 1.56 eV, which makes the least direct gap 4.92 eV, as in HSE06. That is also its band gap.", "The transition across r²SCAN+U's least direct gap, at a point near k = (0, 0, 0.33), is weak: its Kane energy 2|p|²/m is 0.08 eV, as a mean over polarisations. The first transition at that point whose mean Kane energy is 1 eV or more lies 2.96 eV higher.", "Some polarisation reaches 1 per μm at 4.92 eV, and at 5.17 eV all of them do, a spread of 0.25 eV. The first polarisation lies at 3° from a and the last perpendicular to the ab plane, 88° apart.", "Up to 12 eV, the mean ε₂, smoothed by 0.1 eV, has a peak of 1.7 at 7.2 eV."]}, "run_times": {"this_property": ["HSE06 single point with band energies (44 atoms, 8 k-points, bands at 6 k-points, spin-polarised): 1.8 min on 16 vCPUs (AMD EPYC).", "r²SCAN+U single point with independent-particle optics (44 atoms, 72 k-points, 301 bands, k·p interpolation between the k-points, spin-polarised): 6.0 min on 16 vCPUs (AMD EPYC).", "r²SCAN+U single point with independent-particle optics (44 atoms, 72 k-points, 1 k-point for the optics, 89 empty bands, spin-polarised): 2.8 min on 16 vCPUs (AMD EPYC).", "Together these used 2.8 vCPU-hours."]}}